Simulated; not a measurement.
{"formula": "CeHf7O16", "space_group": "P1", "property": "phonon spectrum", "method": {"name": "harmonic phonons by finite displacements in r²SCAN", "program": "The DFT code for the forces and phonopy 4.13 for the interpolation, with our own scripts for the force constants and sums", "known_error": "In our tests of r²SCAN on insulators without moments, the highest optical frequency at Γ, without any longitudinal shift, was typically 1.3% from the measured one (91 crystals) and the entropy at 298 K 1.2% (62), with nine in ten within about 6 and 4%, but one soft polar mode was 30% too low."}, "notes": ["The force constants are from frozen waves at 8 distinct wavevectors, on a superlattice that is at least 14 Å across.", "The LO–TO splitting is from Born charges and ε∞ found by perturbation theory with r²SCAN.", "The optical frequencies at Γ are without the shift of the longitudinal modes.", "The sums over the modes are given whether or not the crystal survives to each temperature, and leave out anharmonicity and thermal expansion.", "An instability between the calculated wavevectors could be missed, as could a weak one to a uniform strain.", "The Debye temperature is that of a Debye spectrum with the same mean frequency, and can lie far from the usual one, which rests on the sound waves.", "The dispersion's lines are in the reciprocal axes of the conventional cell, and run from Γ up to the wave that doubles the primitive cell. A point with * is interpolated, which is least sure for the lowest branches, and can make a real mode imaginary. At ζ = 0 the longitudinal modes have their shift for that direction.", "Wavevectors q are in the reciprocal axes of the conventional cell.", "The values leave out spin–orbit coupling.", "The remaining notes are on the crystal's structure and ground state.", "The gap in r²SCAN is typically 20 to 30% too narrow, by our tests.", "With spin–orbit coupling a gap in r²SCAN is usually too narrow, so it needn't be nearer the real one than the gap without."], "caution": "The crystal's structure or ground state is in some doubt; see the notes after the results.", "structure": {"cell": {"a": 7.175, "b": 7.263, "c": 7.323, "alpha": 60.39, "beta": 60.82, "gamma": 89.68}, "sites": [["Ce", "1a", 0.0023, 0.0022, -0.0019], ["Hf", "1a", 0.0262, 0.5426, 0.9484], ["Hf", "1a", 0.0468, 0.026, 0.4463], ["Hf", "1a", 0.4942, 0.0048, 0.5104], ["Hf", "1a", 0.5095, 0.4938, 0.0093], ["Hf", "1a", 0.522, 0.0413, 0.9453], ["Hf", "1a", 0.5367, 0.5188, 0.4494], ["Hf", "1a", 0.9918, 0.5157, 0.5098], ["O", "1a", 0.0025, 0.3403, 0.8346], ["O", "1a", 0.1247, 0.8931, 0.7357], ["O", "1a", 0.1734, 0.8742, 0.2228], ["O", "1a", 0.1776, 0.3576, 0.1166], ["O", "1a", 0.3072, 0.4824, 0.3537], ["O", "1a", 0.3712, 0.6757, 0.6178], ["O", "1a", 0.4018, 0.1703, 0.697], ["O", "1a", 0.4065, 0.116, 0.2439], ["O", "1a", 0.4896, 0.8112, 0.8515], ["O", "1a", 0.6162, 0.3974, 0.7494], ["O", "1a", 0.6561, 0.8439, 0.1289], ["O", "1a", 0.6726, 0.3887, 0.2016], ["O", "1a", 0.8153, 0.0088, 0.3499], ["O", "1a", 0.8731, 0.1701, 0.6353], ["O", "1a", 0.8761, 0.6771, 0.7083], ["O", "1a", 0.8963, 0.6036, 0.2544]], "relaxed_in": "r²SCAN", "starting_structure": "an ordered model of a disordered alloy, made by putting other elements into a structure from the Materials Project or the Crystallography Open Database and relaxing it with the learned potential PET-OMat"}, "values": {"has_imaginary_modes": false, "highest_frequency_cm-1": 768, "optical_frequencies_at_gamma_cm-1": [93, 95, 100, 104, 106, 108, 112, 115, 115, 124, 128, 136, 139, 148, 152, 197, 206, 212, 219, 222, 232, 246, 249, 255, 273, 278, 281, 293, 297, 301, 306, 313, 322, 354, 357, 366, 370, 376, 385, 396, 403, 434, 444, 453, 457, 458, 474, 477, 477, 484, 497, 506, 516, 517, 525, 530, 541, 551, 570, 579, 622, 637, 657, 674, 677, 681, 691, 702, 729], "highest_longitudinal_frequency_at_gamma_cm-1": 768, "frequencies_at_zone_boundary_cm-1": {"q = (1/2, 0, 0)": [70, 77, 81, 85, 102, 107, 112, 116, 120, 127, 133, 135, 141, 149, 150, 160, 164, 174, 175, 188, 202, 207, 215, 224, 229, 240, 246, 265, 268, 277, 281, 302, 324, 331, 343, 346, 355, 357, 369, 372, 384, 392, 395, 401, 406, 413, 432, 454, 457, 476, 485, 488, 501, 504, 517, 528, 537, 546, 557, 561, 571, 582, 591, 609, 641, 645, 673, 680, 704, 709, 724, 734], "q = (0, 1/2, 1/2)": [72, 73, 80, 81, 100, 111, 113, 113, 122, 125, 131, 134, 142, 144, 155, 163, 165, 171, 176, 197, 199, 207, 215, 227, 231, 242, 250, 260, 267, 276, 285, 290, 323, 332, 335, 344, 356, 358, 366, 371, 373, 380, 399, 410, 418, 425, 439, 449, 452, 463, 479, 486, 500, 514, 521, 527, 537, 547, 556, 560, 576, 581, 590, 607, 647, 654, 680, 683, 689, 696, 730, 737], "q = (1/2, 0, 1/2)": [72, 77, 81, 85, 103, 107, 111, 114, 115, 124, 126, 133, 142, 147, 153, 163, 169, 174, 183, 189, 196, 201, 219, 224, 229, 236, 240, 260, 266, 280, 291, 303, 319, 330, 337, 348, 354, 356, 375, 381, 385, 396, 398, 404, 408, 416, 434, 444, 454, 466, 480, 484, 497, 506, 515, 528, 538, 543, 549, 565, 574, 581, 598, 607, 647, 658, 669, 682, 698, 710, 727, 732], "q = (0, 0, 1/2)": [74, 78, 89, 94, 98, 99, 100, 108, 124, 132, 133, 137, 152, 153, 166, 170, 178, 181, 187, 188, 193, 201, 208, 213, 218, 228, 245, 255, 263, 268, 274, 290, 315, 324, 335, 341, 360, 370, 374, 376, 380, 394, 404, 406, 418, 434, 444, 449, 462, 467, 473, 483, 497, 502, 514, 516, 535, 540, 547, 550, 572, 579, 615, 629, 652, 658, 660, 679, 704, 710, 720, 728], "q = (0, 1/2, 0)": [74, 76, 79, 81, 104, 107, 110, 114, 119, 121, 126, 137, 145, 147, 156, 158, 164, 179, 180, 192, 201, 207, 213, 219, 223, 241, 248, 258, 264, 278, 285, 303, 322, 331, 343, 351, 356, 368, 370, 378, 381, 385, 388, 403, 412, 416, 440, 447, 455, 466, 476, 480, 499, 507, 524, 527, 539, 547, 555, 559, 573, 583, 591, 600, 636, 650, 686, 692, 701, 708, 723, 735], "q = (1/2, 1/2, 1/2)": [76, 79, 85, 87, 88, 92, 113, 115, 124, 126, 129, 134, 160, 162, 169, 173, 178, 182, 184, 190, 194, 200, 204, 212, 216, 228, 239, 246, 256, 260, 286, 292, 303, 316, 329, 335, 352, 362, 372, 379, 387, 393, 398, 412, 421, 435, 444, 446, 455, 458, 470, 481, 486, 503, 507, 518, 557, 559, 561, 567, 571, 578, 598, 607, 647, 655, 663, 680, 699, 714, 727, 734], "q = (1/2, 1/2, 0)": [76, 87, 94, 95, 101, 102, 105, 112, 121, 140, 142, 150, 151, 155, 164, 170, 175, 178, 183, 184, 188, 199, 204, 210, 216, 227, 247, 255, 266, 271, 273, 285, 292, 314, 317, 348, 354, 369, 371, 374, 381, 394, 416, 420, 426, 436, 443, 454, 460, 467, 481, 489, 492, 501, 517, 527, 530, 548, 557, 558, 561, 568, 574, 603, 648, 672, 682, 691, 693, 703, 714, 766]}, "dispersion_cm-1": {"(ζ, 0, 0)": {"ζ = 0": [0, 0, 0, 93, 96, 101, 104, 106, 109, 112, 115, 117, 124, 129, 137, 139, 150, 153, 205, 206, 212, 219, 228, 233, 246, 251, 258, 275, 278, 285, 293, 299, 302, 310, 314, 334, 354, 365, 370, 376, 385, 395, 400, 424, 440, 453, 455, 458, 474, 477, 477, 484, 496, 506, 515, 517, 525, 530, 539, 551, 568, 575, 611, 637, 650, 659, 675, 678, 682, 694, 702, 744], "ζ = 1/4*": [44, 46, 79, 89, 98, 103, 106, 111, 114, 118, 123, 126, 130, 136, 140, 147, 156, 162, 195, 197, 208, 212, 225, 231, 240, 244, 252, 265, 276, 280, 284, 299, 309, 317, 331, 339, 356, 366, 371, 375, 384, 389, 403, 415, 422, 432, 438, 461, 466, 476, 483, 486, 497, 505, 509, 519, 534, 543, 551, 562, 567, 576, 601, 623, 644, 652, 671, 679, 695, 705, 711, 741], "ζ = 1/2": [70, 77, 81, 85, 102, 107, 112, 116, 120, 127, 133, 135, 141, 149, 150, 160, 164, 174, 175, 188, 202, 207, 215, 224, 229, 240, 246, 265, 268, 277, 281, 302, 324, 331, 343, 346, 355, 357, 369, 372, 384, 392, 395, 401, 406, 413, 432, 454, 457, 476, 485, 488, 501, 504, 517, 528, 537, 546, 557, 561, 571, 582, 591, 609, 641, 645, 673, 680, 704, 709, 724, 734]}, "(0, ζ, 0)": {"ζ = 0": [0, 0, 0, 94, 96, 101, 104, 106, 109, 112, 115, 115, 124, 128, 136, 141, 149, 158, 199, 206, 213, 219, 225, 236, 249, 250, 267, 273, 279, 287, 294, 301, 302, 306, 313, 334, 354, 358, 366, 375, 382, 393, 402, 426, 443, 453, 457, 458, 471, 477, 477, 483, 497, 505, 511, 516, 524, 528, 540, 551, 570, 579, 612, 637, 651, 662, 676, 677, 681, 696, 702, 747], "ζ = 1/4*": [44, 45, 78, 91, 96, 100, 106, 110, 113, 117, 122, 127, 131, 135, 141, 146, 160, 167, 189, 200, 208, 212, 218, 233, 239, 246, 256, 266, 272, 282, 287, 299, 311, 315, 332, 340, 355, 362, 364, 376, 383, 392, 403, 413, 433, 436, 444, 456, 463, 466, 476, 483, 499, 502, 509, 520, 536, 541, 551, 563, 567, 579, 598, 619, 642, 656, 680, 689, 693, 700, 713, 743], "ζ = 1/2": [74, 76, 79, 81, 104, 107, 110, 114, 119, 121, 126, 137, 145, 147, 156, 158, 164, 179, 180, 192, 201, 207, 213, 219, 223, 241, 248, 258, 264, 278, 285, 303, 322, 331, 343, 351, 356, 368, 370, 378, 381, 385, 388, 403, 412, 416, 440, 447, 455, 466, 476, 480, 499, 507, 524, 527, 539, 547, 555, 559, 573, 583, 591, 600, 636, 650, 686, 692, 701, 708, 723, 735]}, "(0, 0, ζ)": {"ζ = 0": [0, 0, 0, 93, 95, 100, 104, 106, 108, 112, 115, 115, 124, 128, 137, 139, 148, 152, 198, 206, 215, 219, 223, 234, 248, 252, 264, 273, 279, 292, 294, 299, 303, 310, 316, 322, 354, 364, 370, 373, 384, 396, 403, 433, 443, 452, 454, 458, 473, 476, 477, 484, 497, 506, 516, 516, 523, 530, 540, 551, 568, 578, 605, 637, 657, 660, 675, 678, 682, 698, 703, 729], "ζ = 1/4*": [42, 50, 86, 94, 96, 100, 105, 114, 117, 121, 123, 127, 133, 136, 138, 153, 158, 165, 193, 198, 208, 211, 220, 225, 236, 245, 254, 262, 273, 276, 284, 298, 314, 319, 332, 343, 356, 361, 367, 372, 377, 390, 405, 414, 418, 436, 449, 460, 468, 472, 480, 492, 501, 508, 512, 521, 530, 535, 540, 547, 569, 579, 609, 635, 654, 659, 663, 678, 697, 705, 716, 725], "ζ = 1/2": [74, 78, 89, 94, 98, 99, 100, 108, 124, 132, 133, 137, 152, 153, 166, 170, 178, 181, 187, 188, 193, 201, 208, 213, 218, 228, 245, 255, 263, 268, 274, 290, 315, 324, 335, 341, 360, 370, 374, 376, 380, 394, 404, 406, 418, 434, 444, 449, 462, 467, 473, 483, 497, 502, 514, 516, 535, 540, 547, 550, 572, 579, 615, 629, 652, 658, 660, 679, 704, 710, 720, 728]}}, "density_of_states": {"bin_width_cm-1": 40, "percent_of_modes": [0, 2, 10, 9, 8, 7, 6, 5, 5, 7, 5, 6, 6, 6, 5, 2, 4, 5, 2, 0]}, "mean_frequency_cm-1": 355, "mean_frequency_by_element_cm-1": {"Ce": 179, "Hf": 160, "O": 452}, "debye_temperature_of_the_mean_frequency_K": 682, "widest_gap_cm-1": 0, "zero_point_energy_meV_per_atom": 66.1, "vibrational_free_energy_meV_per_atom": {"50 K": 66, "100 K": 64, "200 K": 55, "298 K": 39, "600 K": -47, "1000 K": -218}, "vibrational_entropy_J_per_K_mol_atoms": {"50 K": 1.2, "100 K": 4.8, "200 K": 12.6, "298 K": 19.5, "600 K": 34.5, "1000 K": 46.6}, "isochoric_heat_capacity_J_per_K_mol_atoms": {"50 K": 2.9, "100 K": 7.8, "200 K": 15.1, "298 K": 19.1, "600 K": 23.1, "1000 K": 24.3}, "isochoric_specific_heat_at_298_K_J_per_g_K": 0.279, "mean_on_site_force_constant_N_per_m": {"Ce": 335, "Hf": 345, "O": 215}, "rms_displacement_along_one_axis_at_298_K_Å": {"Ce": 0.057, "Hf": 0.055, "O": 0.072}, "rms_displacement_along_one_axis_at_0_K_Å": {"Ce": 0.029, "Hf": 0.027, "O": 0.053}, "rms_displacement_by_axis_at_298_K_Å": {"Ce": {"a": 0.062, "b": 0.052, "c": 0.061}, "Hf": {"a": 0.055, "b": 0.056, "c": 0.055}, "O": {"a": 0.073, "b": 0.072, "c": 0.072}}}, "ground_state": {"method": "r²SCAN", "program": "dft", "energy_above_hull_meV_per_atom": 44, "magnetic_order": "none"}, "notes_on_the_results": {"notes": ["The zone's boundary is listed only where a wave doubles the cell. The softest mode there has 90% of its kinetic energy on Hf. Hf moves furthest.", "The spectrum has no gap wider than 6 cm⁻¹.", "The remaining notes are on the crystal's structure and ground state.", "The ground state's band edges weren't searched for again with spin–orbit coupling, so its gap with that may be too wide."]}, "run_times": {"this_property": ["r²SCAN single point, 649 runs: from 38 s (24 atoms, 192 k-points) to 7.3 min (48 atoms, 96 k-points) on 16 vCPUs, summing to 26 h.", "r²SCAN DFPT permittivity and Born charges with their ground state (24 atoms, 60 k-points, 96-point k-mesh for the field's response in a reduced basis): 8.1 min on 16 vCPUs (AMD EPYC).", "phonopy, phonon spectrum and thermal properties from given force constants (24 atoms): 47 s on 4 vCPUs (Intel Xeon).", "phonopy, phonon density of states from given force constants (24 atoms): 6 s on 4 vCPUs (AMD EPYC).", "phonopy, phonon dispersion from given force constants (24 atoms): 2 s on 4 vCPUs (AMD EPYC).", "Together these used 423 vCPU-hours."]}}